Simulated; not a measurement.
{"formula": "C17H15BrO", "space_group": "C2", "property": "electric field gradients and quadrupole couplings", "method": {"name": "r²SCAN+rVV10", "program": "dft", "known_error": "In our tests on 74 crystals, 83 quadrupole couplings of various elements lay typically 10% from the measured ones, and within 25% four times in five, though small ones can be far off."}, "notes": ["The gradients are for atoms at rest. Vzz is the tensor's principal value of largest size. A coupling is the size of eQVzz/h, for the isotope's tabulated quadrupole moment Q (Stone, IAEA, INDC(NDS)-0833, 2021). A site's number counts its element's sites in the structure's order.", "Our tests had no ²H. Where water or a CH₃, NH₃ or NH₄ group turns, a measured coupling is an average, and can be far smaller.", "The remaining notes are on the crystal's structure and ground state.", "In a crystal of molecules, the gap in r²SCAN+rVV10 was typically 35 to 45% narrower than by G₀W₀ in our tests."], "caution": "Some of these results are doubtful; see the notes after them.", "values": {"sites": {"C1": {"Vzz_1e21_V_per_m2": 0.72, "asymmetry": 0.87}, "C2": {"Vzz_1e21_V_per_m2": -1.26, "asymmetry": 0.3}, "C3": {"Vzz_1e21_V_per_m2": 1.5, "asymmetry": 0.26}, "C4": {"Vzz_1e21_V_per_m2": 5.44, "asymmetry": 0.1}, "C5": {"Vzz_1e21_V_per_m2": 0.59, "asymmetry": 0.55}, "C6": {"Vzz_1e21_V_per_m2": 2.67, "asymmetry": 0.26}, "C7": {"Vzz_1e21_V_per_m2": 2.81, "asymmetry": 0.34}, "C8": {"Vzz_1e21_V_per_m2": 3.04, "asymmetry": 0.15}, "C9": {"Vzz_1e21_V_per_m2": 2.57, "asymmetry": 0.23}, "C10": {"Vzz_1e21_V_per_m2": 2.61, "asymmetry": 0.39}, "C11": {"Vzz_1e21_V_per_m2": 2.83, "asymmetry": 0.14}, "C12": {"Vzz_1e21_V_per_m2": -3.47, "asymmetry": 0.73}, "C13": {"Vzz_1e21_V_per_m2": 3.08, "asymmetry": 0.08}, "C14": {"Vzz_1e21_V_per_m2": 2.92, "asymmetry": 0.09}, "C15": {"Vzz_1e21_V_per_m2": 2.91, "asymmetry": 0.04}, "C16": {"Vzz_1e21_V_per_m2": 2.52, "asymmetry": 0.22}, "C17": {"Vzz_1e21_V_per_m2": 2.48, "asymmetry": 0.23}, "H1": {"Vzz_1e21_V_per_m2": 2.88, "asymmetry": 0.02, "isotope": "2H", "quadrupole_coupling_size_MHz": 0.199, "highest_NQR_line_MHz": 0.151}, "H2": {"Vzz_1e21_V_per_m2": 2.79, "asymmetry": 0.05, "isotope": "2H", "quadrupole_coupling_size_MHz": 0.193, "highest_NQR_line_MHz": 0.147}, "H3": {"Vzz_1e21_V_per_m2": 2.73, "asymmetry": 0.06, "isotope": "2H", "quadrupole_coupling_size_MHz": 0.188, "highest_NQR_line_MHz": 0.144}, "H4": {"Vzz_1e21_V_per_m2": 2.78, "asymmetry": 0.02, "isotope": "2H", "quadrupole_coupling_size_MHz": 0.192, "highest_NQR_line_MHz": 0.146}, "H5": {"Vzz_1e21_V_per_m2": 2.76, "asymmetry": 0.03, "isotope": "2H", "quadrupole_coupling_size_MHz": 0.191, "highest_NQR_line_MHz": 0.145}, "H6": {"Vzz_1e21_V_per_m2": 2.92, "asymmetry": 0.07, "isotope": "2H", "quadrupole_coupling_size_MHz": 0.201, "highest_NQR_line_MHz": 0.154}, "H7": {"Vzz_1e21_V_per_m2": 2.77, "asymmetry": 0.04, "isotope": "2H", "quadrupole_coupling_size_MHz": 0.191, "highest_NQR_line_MHz": 0.145}, "H8": {"Vzz_1e21_V_per_m2": 2.88, "asymmetry": 0.06, "isotope": "2H", "quadrupole_coupling_size_MHz": 0.199, "highest_NQR_line_MHz": 0.152}, "H9": {"Vzz_1e21_V_per_m2": 2.85, "asymmetry": 0.08, "isotope": "2H", "quadrupole_coupling_size_MHz": 0.197, "highest_NQR_line_MHz": 0.151}, "H10": {"Vzz_1e21_V_per_m2": 2.84, "asymmetry": 0.07, "isotope": "2H", "quadrupole_coupling_size_MHz": 0.196, "highest_NQR_line_MHz": 0.15}, "H11": {"Vzz_1e21_V_per_m2": 2.84, "asymmetry": 0.07, "isotope": "2H", "quadrupole_coupling_size_MHz": 0.196, "highest_NQR_line_MHz": 0.151}, "H12": {"Vzz_1e21_V_per_m2": 2.87, "asymmetry": 0.07, "isotope": "2H", "quadrupole_coupling_size_MHz": 0.198, "highest_NQR_line_MHz": 0.152}, "H13": {"Vzz_1e21_V_per_m2": 2.88, "asymmetry": 0.07, "isotope": "2H", "quadrupole_coupling_size_MHz": 0.199, "highest_NQR_line_MHz": 0.153}, "H14": {"Vzz_1e21_V_per_m2": 2.86, "asymmetry": 0.06, "isotope": "2H", "quadrupole_coupling_size_MHz": 0.198, "highest_NQR_line_MHz": 0.151}, "H15": {"Vzz_1e21_V_per_m2": 2.85, "asymmetry": 0.06, "isotope": "2H", "quadrupole_coupling_size_MHz": 0.197, "highest_NQR_line_MHz": 0.151}, "O": {"Vzz_1e21_V_per_m2": -16.4, "asymmetry": 0.37, "isotope": "17O", "quadrupole_coupling_size_MHz": 10.1, "highest_NQR_line_MHz": 2.97}, "Br": {"Vzz_1e21_V_per_m2": 72.8, "asymmetry": 0.08, "Vzz_axis": "towards a neighbouring C", "isotope": "79Br", "quadrupole_coupling_size_MHz": 544, "highest_NQR_line_MHz": 272}}}, "structure": {"cell": {"a": 18.609, "b": 5.952, "c": 11.969, "beta": 94.5}, "sites": [["C", "4c", 0.0073, 0, 0.1642], ["C", "4c", 0.0546, 0.7824, 0.1721], ["C", "4c", 0.0536, 0.7886, 0.3852], ["C", "4c", 0.0609, 0.1044, 0.2505], ["C", "4c", 0.0931, 0.8766, 0.2858], ["C", "4c", 0.0958, 0.5528, 0.014], ["C", "4c", 0.1, 0.753, 0.0751], ["C", "4c", 0.1351, 0.5224, 0.921], ["C", "4c", 0.146, 0.9216, 0.0415], ["C", "4c", 0.1728, 0.8601, 0.3128], ["C", "4c", 0.1804, 0.6921, 0.8882], ["C", "4c", 0.18, 0.3294, 0.6305], ["C", "4c", 0.1861, 0.8912, 0.9494], ["C", "4c", 0.2094, 0.0319, 0.3733], ["C", "4c", 0.2111, 0.6696, 0.2843], ["C", "4c", 0.2168, 0.518, 0.5979], ["C", "4c", 0.2152, 0.1534, 0.6876], ["H", "4c", 0.0003, 0.0864, 0.0838], ["H", "4c", -0.0049, 0.8015, 0.369], ["H", "4c", 0.0244, 0.6295, 0.1851], ["H", "4c", 0.0457, 0.9751, 0.8045], ["H", "4c", 0.0674, 0.6124, 0.3991], ["H", "4c", 0.0612, 0.4199, 0.0407], ["H", "4c", 0.0698, 0.8851, 0.4605], ["H", "4c", 0.1308, 0.3658, 0.8746], ["H", "4c", 0.1515, 0.0785, 0.0878], ["H", "4c", 0.1802, 0.1792, 0.3975], ["H", "4c", 0.1831, 0.5323, 0.2403], ["H", "4c", 0.1889, 0.6526, 0.5514], ["H", "4c", 0.1854, 0.0062, 0.7105], ["H", "4c", 0.2119, 0.6666, 0.8168], ["H", "4c", 0.2221, 0.0234, 0.9261], ["O", "4c", 0.0776, 0.2956, 0.273], ["Br", "4c", 0.0783, 0.3125, 0.5996]], "relaxed_in": "r²SCAN+rVV10", "starting_structure": "a measured one from the Crystallography Open Database"}, "ground_state": {"method": "r²SCAN+rVV10", "program": "dft", "energy_above_hull_meV_per_atom": 193, "magnetic_order": "none"}, "notes_on_the_results": {"notes": ["Among the atoms of Br, Vzz lies along 2 different directions.", "By Löwdin's projections, Br's p orbital along the axis of Vzz holds 1.21 electrons, and the two across it 1.94 each on average. These counts move charge from anions to cations, so they compare only between sites with like neighbours, and to about 0.03 electron. In our tests such counts followed large changes of a gradient, but not always those of about 10%.", "Where the asymmetry is near 1, Vzz's sign and axis say little.", "The remaining notes are on the crystal's structure and ground state.", "Its volume ends 5% smaller than in the measured structure from which it began. The calculation leaves out thermal and zero-point expansion."]}, "run_times": {"this_property": ["r²SCAN+rVV10 single point with electric field gradients (68 atoms, 80 k-points): 41 s on 16 vCPUs (Intel Xeon).", "r²SCAN+rVV10 single point (68 atoms, 80 k-points): 67 s on 16 vCPUs (Intel Xeon).", "Together these used 29 vCPU-minutes."]}}